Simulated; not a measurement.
{"formula": "Ni2Se", "space_group": "Cmcm", "property": "one free layer's structure and bands, and the energy to peel it off the crystal", "method": {"name": "r²SCAN+rVV10", "program": "dft", "known_error": "Layers with moments or a Hubbard U are all but untested against measurement, and in our tests of r²SCAN+rVV10 on others its exfoliation energies lay within the wide scatter of measurements for three crystals and 35% under the one measurement for a fourth, and of gapless layers only graphene has been compared, whose work function it put 0.3 eV too low."}, "notes": ["The layer's values leave out spin–orbit coupling.", "The free layer keeps the order of spins that it has within the crystal, though the crystal as a whole is antiferromagnetic, and no other was tried.", "r²SCAN can give a metal moments that the real one lacks, so the layer's may be false, and so may the bands that it has with them.", "The shortest contact between the crystal's layers is Se–Se.", "The layer was relaxed with about 14 Å of vacuum between its images, keeping its symmetry, and wasn't tested for distortions or unstable vibrations. Its cell is converged to about 0.3% by its stress, with any steps made between relaxations in fixed cells.", "The space group and the ground state are the bulk crystal's, as are the sizes of the errors in the later notes, though their warnings about the method hold for the layer too.", "The remaining notes are on the crystal's structure and ground state.", "r²SCAN+rVV10 can give a metal moments that are too large, or that the real one lacks, and can choose the wrong order."], "caution": "The crystal's structure or ground state is in some doubt; see the notes after the results.", "structure": {"free_layer": {"layer_group_in_its_standard_setting": "pmma", "cell": {"a": 3.53, "b": 3.56, "gamma": 90.0}, "columns": ["element", "x", "y", "height_Å", "moment_within_its_sphere_μB"], "atoms": [["Ni", 0.5, 0.25, -0.876, 0.58], ["Ni", 0.0, 0.75, -0.863, 0.37], ["Ni", 0.0, 0.25, 0.863, 0.37], ["Ni", 0.5, 0.75, 0.876, 0.58], ["Se", 0.0, 0.25, -2.349, 0.04], ["Se", 0.0, 0.75, 2.349, 0.04]], "relaxed_in": "r²SCAN+rVV10"}, "bulk_crystal": {"cell": {"a": 3.545, "b": 14.525, "c": 3.575}, "sites": [["Ni", "4c", 0, 0.0591, 0.25], ["Ni", "4c", 0, 0.4403, 0.25], ["Se", "4c", 0, 0.8396, 0.25]], "relaxed_in": "r²SCAN+rVV10", "starting_structure": "a calculated one from the Alexandria database"}}, "values": {"exfoliation_energy_meV_per_Å2": 29.5, "exfoliation_energy_meV_per_atom": 62, "layer_band_gap_eV": 0.0, "layer_states_at_fermi_level_per_eV_per_atom": 0.66, "layer_work_function_eV": 4.87, "layer_magnetic_order": "ferromagnetic", "layer_net_moment_μB_per_formula_unit": 0.94, "layer_thickness_between_outermost_nuclei_Å": 4.7, "layer_strain_when_freed_percent": -0.4, "layer_spacing_in_the_crystal_Å": 7.26, "shortest_contact_between_layers_Å": 3.62}, "ground_state": {"method": "r²SCAN+rVV10", "program": "dft", "energy_above_hull_meV_per_atom": 64, "magnetic_order": "antiferromagnetic", "kind_of_order_is_decided_in_this_method": false}, "notes_on_the_results": {"notes": ["The remaining notes are on the crystal's structure and ground state.", "The magnetic order is undecided, since the lowest states are too close to rank with confidence."]}, "run_times": {"this_property": ["r²SCAN+rVV10 single point, 5 runs (spin-polarised): from 15 s (6 atoms, 256 k-points, cell with vacuum) to 2.3 min (12 atoms, 1,280 k-points) on 16 vCPUs (AMD EPYC), summing to 5.5 min.", "r²SCAN+rVV10 relaxation in a fixed cell, 4 runs (6 atoms, 256 k-points, spin-polarised, cell with vacuum, 4 steps): 19 to 22 s each on 16 vCPUs (AMD EPYC), summing to 80 s.", "r²SCAN+rVV10 single point with band energies (6 atoms, 256 k-points, bands at 200 k-points, spin-polarised, cell with vacuum): 23 s on 16 vCPUs (AMD EPYC).", "Together these used 1.9 vCPU-hours."]}}